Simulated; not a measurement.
{"formula": "CaMg11Rh", "space_group": "C2/m", "property": "Bader charges", "method": {"name": "r²SCAN, with Bader's analysis of the density", "program": "our DFT code", "known_error": "In our tests on over 100 crystals, our DFT code's and VASP's mean charges of an element differed by 0.01 e in the median, and by about 0.3 e at most, in perchlorates, where our DFT code's match a calculation with all the electrons."}, "notes": ["Sites are numbered by element in the order of the structure's list, and are given only where an element's atoms differ by 0.05 e or more.", "A Bader charge is not an oxidation state: in a salt it's usually smaller, and in an alloy it also counts how the atoms share the space.", "Our own script averages the atoms' charges, and gives any maximum of the density on a bond between two like atoms of a non-metal or metalloid to those atoms.", "Electrons between the atoms, as in an electride, count as an atom's unless the density has a maximum there."], "structure": {"cell": {"a": 5.734, "b": 14.284, "c": 7.675, "beta": 111.45}, "sites": [["Ca", "2a", 0, 0, 0], ["Mg", "2c", 0, 0, 0.5], ["Mg", "4e", 0.25, 0.25, 0], ["Mg", "8j", 0.0938, 0.3968, 0.224], ["Mg", "8j", 0.199, 0.1666, 0.3628], ["Rh", "2d", 0, 0.5, 0.5]], "relaxed_in": "r²SCAN", "starting_structure": "a calculated one from the Alexandria database"}, "values": {"mean_charges_e": {"Ca": 1.34, "Mg": 0.82, "Rh": -6.71}, "charges_of_unlike_sites_e": {"Mg1": 1.15, "Mg2": 0.37, "Mg3": 0.94, "Mg4": 0.84}, "mean_basin_volumes_Å3": {"Ca": 17.0, "Mg": 14.7, "Rh": 77.7}, "electrons_outside_the_atoms_per_formula_unit": 3.64}, "ground_state": {"method": "r²SCAN", "program": "our DFT code", "energy_above_hull_meV_per_atom": 43, "magnetic_order": "none"}, "notes_on_the_results": {"notes": ["The density has maxima away from the nuclei, whose 3.64 electrons per formula unit belong to no atom.", "The basins leave out 12% of the cell, where the density is under 0.001 electrons per bohr³ or belongs to no atom."]}, "run_times": {"this_property": ["Our DFT code, r²SCAN single point with Bader charges (13 atoms, 375 k-points): 29 s on 16 vCPUs (AMD EPYC)."]}}